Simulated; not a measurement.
{"formula": "NbFeRhZn", "space_group": "F-43m", "property": "a calculation that gave no result", "of": {"calculation": "magnetocrystalline anisotropy", "settings": {"functional": "r2SCAN", "self-consistent": false}}, "method": {"name": "magnetocrystalline anisotropy, for the crystal as relaxed in r²SCAN", "program": "dft"}, "notes": ["The remaining notes are on the crystal's structure and ground state.", "r²SCAN puts the magnetic metals Cr, Fe and Co too low in energy beside many of their compounds, so one that has been made can seem unstable, most of all where that element is among its competing phases.", "r²SCAN can give a metal moments that are too large, or that the real one lacks, and can choose the wrong order."], "caution": "The crystal's structure or ground state is in some doubt; see the notes after the results.", "structure": {"cell": {"a": 6.084}, "sites": [["Nb", "4a", 0, 0, 0], ["Fe", "4c", 0.25, 0.25, 0.25], ["Rh", "4d", 0.75, 0.75, 0.75], ["Zn", "4b", 0.5, 0.5, 0.5]], "relaxed_in": "r²SCAN", "starting_structure": "a calculated one from the Open Quantum Materials Database"}, "ground_state": {"method": "r²SCAN", "program": "dft", "energy_above_hull_meV_per_atom": 103, "magnetic_order": "antiferromagnetic"}, "notes_on_the_results": {"notes": ["The anisotropy is not settled, since the spins' response to spin–orbit coupling comes out unstable. An unstable response may be the method's fault, or the calculated collinear order may be no minimum.", "The remaining notes are on the crystal's structure and ground state.", "In its magnetic order, a distortion strains the crystal by up to 1.3%, which is averaged out in the structure that is given."]}, "run_times": {"this_calculation": ["r²SCAN single point with force-theorem magnetic anisotropy, stopped by an error, 3 runs (16 atoms, 6×6×6 k-mesh, spin-polarised): 1.8 to 2.5 min each on 16 vCPUs, summing to 6.2 min."]}}